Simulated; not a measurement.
{"formula": "BaAg5In", "space_group": "Pnma", "property": "pair of antisites", "of": {"defect": "Ag and In on each other's sites", "charge": 0}, "method": {"name": "r²SCAN supercell, relaxed in a fixed cell", "program": "dft", "known_error": "It wasn't checked against measurement; in our tests larger cells changed it by up to 0.52 eV, and may change it by more where the two atoms aren't neighbours or leave their sites."}, "notes": ["Two nearby atoms of unlike elements, from among Ag, Ba and In, were exchanged in a supercell of 56 atoms that repeats every 10.9 Å, and all atoms were relaxed in the fixed cell.", "An element's sites are numbered in the order in which the structure lists them."], "values": {"energy_to_exchange_two_nearby_atoms_eV": 0.26}, "structure": {"cell": {"a": 9.277, "b": 5.809, "c": 11.561}, "sites": [["Ba", "4c", 0.2385, 0.25, 0.0592], ["Ag", "4c", 0.0921, 0.25, 0.5186], ["Ag", "4c", 0.1774, 0.25, 0.758], ["Ag", "4c", 0.4267, 0.25, 0.5953], ["Ag", "8d", 0.0674, 0.0046, 0.3079], ["In", "4c", 0.3504, 0.25, 0.3572]], "relaxed_in": "r²SCAN", "starting_structure": "a calculated one from the Alexandria database"}, "ground_state": {"method": "r²SCAN", "program": "dft", "energy_above_hull_meV_per_atom": 1, "magnetic_order": "none"}, "notes_on_the_results": {"notes": ["The cheapest pair that stays exchanged is Ag4–In (3.04 Å), whose exchange takes 0.26 eV.", "The mean distance to the atoms that were nearest to each site goes from 2.91 to 2.94 Å with In on Ag4's site (8 Ag and 1 In, which end at 2.83 to 3.21 Å) and from 3.06 to 3.05 Å with Ag on In's site (7 Ag and 1 In, which end at 2.85 to 3.17 Å).", "A learned potential (PET-OMat) gave DFT its first guesses, and found no other low minimum by pushing the atoms around this pair, leaving aside any in which it goes back. Also relaxed: Ag4–In (3.12 Å), 0.01 eV higher; Ag2–In (3.13 Å), 0.03 eV higher; Ag3–In (2.84 Å), 0.16 eV higher; Ag1–In (3.04 Å), 0.18 eV higher; Ag1–Ba (5.48 Å), 2.42 eV higher; Ag1–Ba (6.06 Å), 2.59 eV higher. Part of that comparison is only on the relaxation's coarser k-points. Ag4–Ba (3.70 Å), Ag1–Ba (3.34 Å) and Ag1–Ba (3.40 Å) don't count, since on relaxing one of the two atoms goes back to its own site. Further pairs were relaxed only with that potential, which puts Ag3–Ba (3.40 Å), Ag2–Ba (3.53 Å), Ba–In (3.60 Å) and 6 more higher, though it can misrank them."]}, "run_times": {"this_property": ["The learned potential PET-OMat, relaxations of a supercell with an antisite pair, 2 runs (56 atoms): 43 s (2 defect positions) and 67 s (17 defect positions) on 16 vCPUs.", "r²SCAN relaxation in a fixed cell, 12 runs (56 atoms, 16 k-points): from 47 s (4 steps) to 5.2 min (27 steps) on 16 vCPUs, summing to 20 min.", "r²SCAN single point, 25 runs: from 39 s (28 atoms, 256 k-points) to 11 min (56 atoms, 128 k-points) on 16 vCPUs, summing to 64 min.", "r²SCAN single point (28 atoms, 32 k-points): 29 s on 4 vCPUs (AMD EPYC).", "Together these used 23 vCPU-hours.", "Its runs, timed or not, include those on the perfect crystal."]}}